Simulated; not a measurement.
{"formula": "TaMnIrAl", "space_group": "F-43m", "property": "phonon spectrum", "method": {"name": "harmonic phonons by finite displacements in r²SCAN", "program": "The DFT code for the forces and phonopy 4.13 for the interpolation, with our own scripts for the force constants and sums", "known_error": "In our tests of r²SCAN on insulators without moments, the highest optical frequency at Γ, without any longitudinal shift, was typically 1.3% from the measured one (91 crystals) and the entropy at 298 K 1.2% (62), with nine in ten within about 6 and 4%, but one soft polar mode was 30% too low."}, "notes": ["The force constants are from frozen waves at 6 distinct wavevectors, on a superlattice that is at least 12 Å across.", "The LO–TO splitting is from Born charges and ε∞ found by perturbation theory with r²SCAN.", "The optical frequencies at Γ are without the shift of the longitudinal modes.", "The sums over the modes are given whether or not the crystal survives to each temperature, and leave out anharmonicity and thermal expansion.", "An instability between the calculated wavevectors could be missed, as could a weak one to a uniform strain.", "The Debye temperature is that of a Debye spectrum with the same mean frequency, and can lie far from the usual one, which rests on the sound waves.", "The dispersion's lines are in the reciprocal axes of the conventional cell, and run from Γ up to the wave that doubles the primitive cell. A point with * is interpolated, which is least sure for the lowest branches, and can make a real mode imaginary. At ζ = 0 the longitudinal modes have their shift for that direction.", "The values leave out spin–orbit coupling.", "The remaining notes are on the crystal's structure and ground state.", "In an intermetallic compound, boride, carbide or silicide of a transition metal, the gap in r²SCAN can be too wide as well as too narrow."], "values": {"has_imaginary_modes": false, "highest_frequency_cm-1": 369, "optical_frequencies_at_gamma_cm-1": [174, 174, 174, 258, 258, 258, 319, 319, 319], "highest_longitudinal_frequency_at_gamma_cm-1": 362, "frequencies_at_zone_boundary_cm-1": {"L": [107, 107, 161, 175, 175, 189, 234, 234, 281, 321, 321, 336], "X": [122, 122, 157, 161, 165, 165, 231, 231, 273, 324, 324, 362]}, "dispersion_cm-1": {"(ζ, 0, 0)": {"ζ = 0": [0, 0, 0, 174, 174, 208, 258, 258, 265, 319, 319, 362], "ζ = 1/4*": [45, 45, 74, 174, 174, 205, 251, 251, 264, 320, 320, 365], "ζ = 1/2": [85, 85, 130, 171, 171, 192, 239, 239, 261, 323, 323, 369], "ζ = 3/4*": [113, 113, 154, 166, 166, 173, 232, 232, 266, 324, 324, 366], "ζ = 1": [122, 122, 157, 161, 165, 165, 231, 231, 273, 324, 324, 362]}, "(ζ, ζ, 0)": {"ζ = 0": [0, 0, 0, 174, 174, 208, 258, 258, 265, 319, 319, 362], "ζ = 1/4*": [56, 63, 102, 174, 177, 198, 248, 253, 264, 321, 321, 359], "ζ = 1/2": [98, 114, 146, 168, 177, 182, 241, 245, 275, 320, 326, 338], "ζ = 3/4*": [119, 135, 145, 157, 170, 176, 234, 247, 265, 323, 329, 349], "ζ = 1": [122, 122, 157, 161, 165, 165, 231, 231, 273, 324, 324, 362]}, "(ζ, ζ, ζ)": {"ζ = 0": [0, 0, 0, 174, 174, 208, 258, 258, 265, 319, 319, 362], "ζ = 1/8*": [37, 37, 67, 175, 175, 205, 255, 255, 264, 320, 320, 361], "ζ = 1/4*": [70, 70, 121, 176, 176, 196, 247, 247, 267, 321, 321, 353], "ζ = 3/8*": [96, 96, 153, 176, 176, 189, 238, 238, 277, 321, 321, 341], "ζ = 1/2": [107, 107, 161, 175, 175, 189, 234, 234, 281, 321, 321, 336]}}, "density_of_states": {"bin_width_cm-1": 20, "percent_of_modes": [0, 0, 1, 1, 3, 8, 5, 8, 18, 5, 0, 8, 9, 8, 0, 0, 18, 5, 1]}, "mean_frequency_cm-1": 219, "mean_frequency_by_element_cm-1": {"Ta": 158, "Mn": 249, "Ir": 151, "Al": 316}, "debye_temperature_of_the_mean_frequency_K": 419, "widest_gap_cm-1": 38, "branch_groups": [{"branches": 6, "range_cm-1": [0, 208], "kinetic_energy_percent": {"Ir": 47, "Ta": 47}}, {"branches": 3, "range_cm-1": [231, 281], "kinetic_energy_percent": {"Mn": 85}}, {"branches": 3, "range_cm-1": [319, 369], "kinetic_energy_percent": {"Al": 87}}], "zero_point_energy_meV_per_atom": 40.6, "vibrational_free_energy_meV_per_atom": {"50 K": 40, "100 K": 38, "200 K": 25, "298 K": 2, "600 K": -111, "1000 K": -319}, "vibrational_entropy_J_per_K_mol_atoms": {"50 K": 1.5, "100 K": 6.9, "200 K": 18.4, "298 K": 26.9, "600 K": 43.4, "1000 K": 56.0}, "isochoric_heat_capacity_J_per_K_mol_atoms": {"50 K": 4.0, "100 K": 12.3, "200 K": 20.1, "298 K": 22.5, "600 K": 24.3, "1000 K": 24.7}, "isochoric_specific_heat_at_298_K_J_per_g_K": 0.198, "mean_on_site_force_constant_N_per_m": {"Ta": 293, "Mn": 207, "Ir": 281, "Al": 162}, "rms_displacement_along_one_axis_at_298_K_Å": {"Ta": 0.049, "Mn": 0.055, "Ir": 0.049, "Al": 0.063}, "rms_displacement_along_one_axis_at_0_K_Å": {"Ta": 0.026, "Mn": 0.036, "Ir": 0.025, "Al": 0.046}}, "structure": {"cell": {"a": 6.078}, "sites": [["Ta", "4a", 0, 0, 0], ["Mn", "4c", 0.25, 0.25, 0.25], ["Ir", "4d", 0.75, 0.75, 0.75], ["Al", "4b", 0.5, 0.5, 0.5]], "relaxed_in": "r²SCAN", "starting_structure": "a calculated one from the Open Quantum Materials Database"}, "ground_state": {"method": "r²SCAN", "program": "dft", "energy_above_hull_meV_per_atom": 0, "magnetic_order": "none"}, "notes_on_the_results": {"notes": ["The zone's boundary is listed only where a wave doubles the cell. The softest mode there has 50% of its kinetic energy on Ir and 48% on Ta, and moves the atoms mostly across the wavevector."]}, "run_times": {"this_property": ["r²SCAN single point, 5 runs (4 atoms, 1,024 k-points): 9 to 33 s each on 4 vCPUs (AMD EPYC), summing to 2.3 min.", "r²SCAN single point, 14 runs: from 14 s (8 atoms, 512 k-points) to 41 s (16 atoms, 256 k-points) on 16 vCPUs (AMD EPYC), summing to 6.2 min.", "r²SCAN DFPT permittivity and Born charges with their ground state (4 atoms, 9×9×9 k-mesh, further k-points of its own for the field's response): 19 s on 4 vCPUs (AMD EPYC).", "phonopy, phonon spectrum and thermal properties from given force constants (4 atoms): 2 s on 4 vCPUs (Intel Xeon).", "phonopy, phonon density of states from given force constants (4 atoms): 2 s on 4 vCPUs (Intel Xeon).", "phonopy, phonon dispersion from given force constants (4 atoms): 1 s on 4 vCPUs (Intel Xeon).", "Together these used 1.8 vCPU-hours."]}}